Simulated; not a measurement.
{"formula": "Ba2BiScO5", "space_group": "Cmc2_1", "property": "refractive index and optical absorption", "method": {"name": "r²SCAN with spin–orbit coupling, by independent particles, with the shift that would give HSE06's gap without the coupling, and without excitons, local fields or phonons", "program": "dft", "known_error": "In our tests it missed 15 measured gaps of compounds of Tl, Pb or Bi by 0.4 eV on average, mostly too low, and eight refractive indices were 4% too high."}, "notes": ["Each transition is smeared by 0.1 eV, which limits how well an onset is placed.", "The remaining notes are on the crystal's structure and ground state.", "With spin–orbit coupling a gap in r²SCAN is usually too narrow, so it needn't be nearer the real one than the gap without."], "values": {"refractive_index_at_long_wavelengths": 2.16, "electronic_permittivity": 4.68, "refractive_index_at_589_nm": 2.26, "refractive_index_at_589_nm_by_polarisation": {"along a": 2.33, "along b": 2.21, "along c": 2.23}, "birefringence_at_long_wavelengths": 0.096, "birefringence_at_589_nm": 0.118, "abbe_number": 15, "onset_of_direct_absorption_at_1_per_μm_eV": 3.13, "onset_above_band_gap_eV": 0.33, "onset_of_direct_absorption_at_10_per_μm_eV": 3.98, "direct_absorption_at_589_nm_per_μm": 0, "efficiency_of_an_ideal_solar_cell_0.5_μm_thick_by_direct_absorption_percent": 2.8}, "structure": {"cell": {"a": 3.636, "b": 15.029, "c": 11.19}, "sites": [["Ba", "4a", 0, 0.1057, 0], ["Ba", "4a", 0, 0.1351, 0.3874], ["Bi", "4a", 0, 0.2118, 0.6801], ["Sc", "4a", 0, 0.4712, 0.2291], ["O", "4a", 0, 0.0655, 0.6557], ["O", "4a", 0, 0.286, 0.0397], ["O", "4a", 0, 0.3293, 0.3048], ["O", "4a", 0, 0.3995, 0.6796], ["O", "4a", 0, 0.4932, 0.8986]], "relaxed_in": "r²SCAN", "starting_structure": "a calculated one from the Alexandria database"}, "ground_state": {"method": "r²SCAN", "program": "dft", "energy_above_hull_meV_per_atom": 99, "magnetic_order": "none"}, "notes_on_the_results": {"notes": ["Every transition is moved up by 0.74 eV, which without the coupling would make the least direct gap 3.41 eV, as in HSE06. The coupling narrows r²SCAN's least direct gap by 0.29 eV, to 2.38 eV, which the shift makes 3.12 eV. It narrows r²SCAN's band gap by 0.26 eV, and the same change turns the 3.07 eV in HSE06 into 2.81 eV.", "Some polarisation reaches 1 per μm at 3.12 eV, and at 3.21 eV all of them do, a spread of 0.09 eV. By axis, it is first reached at 3.21 eV along a, 3.14 eV along b and 3.12 eV along c.", "Up to 10 eV, the mean ε₂, smoothed by 0.1 eV, has peaks of 3.9 at 5.3 eV, 5.4 at 7.2 eV and 4.9 at 9.1 eV.", "Sunlight (AM1.5G) offers 3.0 mA/cm² above the band gap of 2.81 eV, of which a film 500 nm thick on a mirror, with no reflection at its front, absorbs 1.2 by direct transitions. With only the radiative loss of a perfect absorber with that gap, a film's efficiency would be 2.8%. With so indirect a gap a real film also absorbs with a phonon's help, as silicon does, and could be far more efficient.", "Without the coupling, by the same functional and shift, absorption would reach 1 per μm at 3.47 eV, which is 0.40 eV above its band gap of 3.07 eV; the spread between polarisations would be 0.61 eV; the index at 589 nm would be 2.21; the Abbe number would be 20.1; a film's efficiency would be 1.3%.", "The remaining notes are on the crystal's structure and ground state.", "Without spin–orbit coupling, a wide gap in r²SCAN of an oxide of Bi is typically within about 10% of the measured edge of absorption."]}, "run_times": {"this_property": ["r²SCAN single point (18 atoms, 40 k-points): 15 s on 4 vCPUs (AMD EPYC).", "HSE06 single point with band energies (18 atoms, 40 k-points, bands at 4 k-points): 47 s on 16 vCPUs (AMD EPYC).", "r²SCAN+SOC single point with band energies (18 atoms, 40 k-points, with a search for the band edges over many further k-points): 36 s on 16 vCPUs (AMD EPYC).", "r²SCAN+SOC single point with independent-particle optics (18 atoms, 80 k-points, 2,160-point k-mesh for the optics, 336 bands): 29 min on 16 vCPUs (AMD EPYC).", "r²SCAN single point with independent-particle optics (18 atoms, 80 k-points, 2,160-point k-mesh for the optics, 168 bands): 2.7 min on 16 vCPUs (AMD EPYC).", "r²SCAN single point with independent-particle optics (18 atoms, 81 k-points, 168 bands, k·p interpolation between the k-points): 1.8 min on 4 vCPUs (AMD EPYC).", "Together these used 9.0 vCPU-hours."]}}